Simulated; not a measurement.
{"formula": "Rb2ZnSnBr6", "space_group": "R-3", "property": "Bader charges", "method": {"name": "r²SCAN+rVV10, with Bader's analysis of the density", "program": "our DFT code", "known_error": "In our tests on over 100 crystals, our DFT code's and VASP's mean charges of an element differed by 0.01 e in the median, and by about 0.3 e at most, in perchlorates, where our DFT code's match a calculation with all the electrons."}, "notes": ["A Bader charge is not an oxidation state: in a salt it's usually smaller, and in an alloy it also counts how the atoms share the space.", "Our own script averages the atoms' charges, and gives any maximum of the density on a bond between two like atoms of a non-metal or metalloid to those atoms.", "The values leave out spin–orbit coupling.", "The remaining notes are on the crystal's structure and ground state.", "The gap of a halide in r²SCAN+rVV10 is typically 25 to 35% too narrow, by our tests."], "values": {"mean_charges_e": {"Rb": 0.87, "Zn": 1.08, "Sn": 1.21, "Br": -0.67}, "mean_basin_volumes_Å3": {"Rb": 30.2, "Zn": 11.6, "Sn": 22.1, "Br": 38.2}}, "structure": {"cell": {"a": 7.789, "c": 18.449}, "sites": [["Rb", "6c", 0, 0, 0.248], ["Zn", "3a", 0, 0, 0], ["Sn", "3b", 0, 0, 0.5], ["Br", "18f", 0.0216, 0.4532, 0.747]], "relaxed_in": "r²SCAN+rVV10", "starting_structure": "a calculated one from the Alexandria database"}, "ground_state": {"method": "r²SCAN+rVV10", "program": "our DFT code", "energy_above_hull_meV_per_atom": 61, "magnetic_order": "none"}, "notes_on_the_results": {"notes": ["The remaining notes are on the crystal's structure and ground state.", "The crystal's relaxation began in space group R3 with 10 atoms in the primitive cell, and ended within 0.03 Å of the higher symmetry of space group R-3."]}, "run_times": {"this_property": ["Our DFT code, r²SCAN+rVV10 single point with Bader charges (10 atoms, 5×5×5 k-mesh): 44 s on 4 vCPUs (Intel Xeon)."]}}